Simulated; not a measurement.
{"formula": "TiAl3", "space_group": "I4/mmm", "property": "relaxed structure and ground state", "method": {"name": "revPBE", "program": "dft", "in_general": "The crystal is relaxed with density functional theory in a plane-wave PAW code, using revPBE, a GGA functional, with spin. DFT starts from a learned potential's guess (PET-MAD or PET-OMat) where that lies near the starting structure, and from the starting structure too where the guess goes far. A few collinear magnetic orders are tried wherever a moment survives, and the relaxation keeps the starting symmetry unless such an order lowers it. All this is at 0 K, for perfectly ordered crystals, without zero-point energy, spin–orbit coupling, a Hubbard U or long-range dispersion forces."}, "structure": {"cell": {"a": 3.867, "c": 8.663}, "sites": [["Ti", "2a", 0, 0, 0], ["Al", "2b", 0, 0, 0.5], ["Al", "4d", 0, 0.5, 0.25]], "relaxed_in": "revPBE", "starting_structure": "a calculated one from the Materials Project", "before_relaxation": {"space_group": "I4/mmm", "cell": {"a": 3.822, "c": 8.561}, "sites": [["Ti", "2a", 0, 0, 0], ["Al", "2b", 0, 0, 0.5], ["Al", "4d", 0, 0.5, 0.25]]}}, "values": {"volume_Å3_per_atom": 16.2, "density_g_per_cm3": 3.3, "formation_energy_eV_per_atom": -0.391, "band_gap_eV": 0.0, "magnetic_order": "none"}, "notes_on_the_results": {"notes": ["Relaxed TiAl₃: space group I4/mmm, 4 atoms in the primitive cell, 16.20 Å³ per atom, 3.30 g/cm³", "Neighbours: Ti has 12 Al (4 at 2.73 and 8 at 2.90 Å) [cuboctahedron]. Al1 has 4 Ti at 2.73 Å and 8 Al at 2.90 Å [cuboctahedron]. Al2 has 8 Al (4 at 2.73 and 4 at 2.90 Å) and 4 Ti at 2.90 Å [cuboctahedron]. The shortest Ti–Ti distance is 3.87 Å.", "Formation energy: −0.391 eV per atom, from hcp Ti (space group P6_3/mmc) and fcc Al (space group Fm-3m).", "Magnetism: no moments. No lower state came from starting with parallel or opposed spins.", "Band gap (revPBE): none, so it is a metal. The density of states at the Fermi level, averaged over about 0.1 eV, is 0.43 per eV per atom."]}, "run_times": {"this_calculation": ["revPBE single point, 7 runs: from 3 s (4 atoms, 147 k-points, spin-polarised) to 5 s (8 atoms, 256 k-points, spin-polarised, light settings) on 4 vCPUs (AMD EPYC), summing to 28 s.", "revPBE relaxation, 2 runs (4 atoms): 5 s (600 k-points, 6 steps) and 9 s (3,456 k-points, 4 steps) on 4 vCPUs (AMD EPYC).", "revPBE single point with band energies (4 atoms, 800 k-points, bands at 278 k-points): 5 s on 4 vCPUs (AMD EPYC).", "Together these used 3.1 vCPU-minutes."]}}